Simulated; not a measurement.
{"formula": "MnAl6Si2", "space_group": "P-62m", "property": "orbital make-up of the electronic states", "method": {"name": "r²SCAN, with Löwdin's projections of the states", "program": "our DFT code", "known_error": "In our tests on 61 crystals, our DFT code and VASP agreed within 0.05 eV on a centre and 1 point on a share nine times in ten, but another choice of orbitals often changes a share by 10 to 60% of itself, and typically moves a centre by 0.1 eV, or by 0.3 for an early metal's d and 0.7 for a metal's p."}, "notes": ["Our DFT code projects the states on free atoms' orbitals, made orthogonal by Löwdin's method, and our own script averages over energy, so counts and shares are approximate.", "A shell's centre is the mean energy of the middle 80% of its filled states, over all its element's atoms, and its marks are the means around their 10% and 90% points. Its count includes its share of the bonds, so a formally empty shell has one too.", "Energies are from the Fermi level, and states are counted down to −12 eV, or −17 for Al 3p and Si 3p. A shell may have gaps between its marks, so its centre is a mean and needn't be a level. Weight in a distant band can pull a mark far out, and the centre too.", "Densities of states are of both spins, and are converged to about 5%, except beside narrow peaks and in dips. Those at the Fermi level are averaged over about 0.1 eV, so beside a steep edge they take in its tail.", "The rest of the states lies in shells that aren't named, such as most elements' outer s, or in no orbital, as between the atoms. Most metals' empty p shells aren't projected on, so their neighbours' counts and shares take in part of that weight.", "The remaining notes are on the crystal's structure and ground state.", "r²SCAN can give a metal moments that are too large, or that the real one lacks, and can choose the wrong order."], "structure": {"cell": {"a": 6.745, "c": 3.52}, "sites": [["Mn", "1a", 0, 0, 0], ["Al", "3f", 0.3744, 0, 0], ["Al", "3g", 0.7429, 0, 0.5], ["Si", "2d", "1/3", "2/3", 0.5]], "relaxed_in": "r²SCAN", "starting_structure": "a calculated one from the Alexandria database"}, "values": {"filled_shells": {"Mn 3d": {"electrons_per_atom": 6.2, "centre_eV": -1.71, "lower_mark_eV": -3.5, "upper_mark_eV": -0.4}, "Al 3p": {"electrons_per_atom": 2.0, "centre_eV": -4.52, "lower_mark_eV": -9.7, "upper_mark_eV": -0.9}, "Si 3p": {"electrons_per_atom": 3.0, "centre_eV": -3.67, "lower_mark_eV": -7.7, "upper_mark_eV": -0.7}}, "states_at_the_fermi_level_per_eV_per_atom": 0.28, "mean_states_per_eV_per_atom_in_ranges_from_the_fermi_level": {"−1.5 to 0 eV": 0.53, "−0.3 to 0 eV": 0.4, "0 to 0.3 eV": 0.27, "0 to 1.5 eV": 0.33}, "shares_at_the_fermi_level_percent": {"Mn 3d": 33, "Al 3p": 29, "Si 3p": 18, "the rest": 20}, "states_at_the_fermi_level_per_eV_per_atom_of_its_element": {"Mn 3d": 0.82, "Al 3p": 0.12, "Si 3p": 0.22}}, "ground_state": {"method": "r²SCAN", "program": "our DFT code", "energy_above_hull_meV_per_atom": 142, "magnetic_order": "antiferromagnetic"}, "notes_on_the_results": {"notes": ["Within 1.5 eV of the Fermi level the density of states, per eV and atom and averaged over about 0.1 eV, is highest (0.60) at −0.65 eV. Within 1.5 eV of the Fermi level it is lowest (0.26) at +0.10 eV."]}, "run_times": {"this_property": ["Our DFT code, r²SCAN single point with density of states (36 atoms, 180 k-points, 570-point k-mesh for the density of states, spin-polarised): 3.5 min on 16 vCPUs (AMD EPYC)."]}}